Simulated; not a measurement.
{"formula": "Fe3Si", "space_group": "Pm-3n", "property": "Bader charges", "method": {"name": "r²SCAN, with Bader's analysis of the density", "program": "our DFT code", "known_error": "In our tests on over 100 crystals, our DFT code's and VASP's mean charges of an element differed by 0.01 e in the median, and by about 0.3 e at most, in perchlorates, where our DFT code's match a calculation with all the electrons."}, "notes": ["A Bader charge is not an oxidation state: in a salt it's usually smaller, and in an alloy it also counts how the atoms share the space.", "Our own script averages the atoms' charges, and gives any maximum of the density on a bond between two like atoms of a non-metal or metalloid to those atoms.", "Electrons between the atoms, as in an electride, count as an atom's unless the density has a maximum there.", "The remaining notes are on the crystal's structure and ground state.", "r²SCAN can give a metal moments that are too large, or that the real one lacks, and can choose the wrong order."], "structure": {"cell": {"a": 4.529}, "sites": [["Fe", "6c", 0.25, 0, 0.5], ["Si", "2a", 0, 0, 0]], "relaxed_in": "r²SCAN", "starting_structure": "a calculated one from the Alexandria database"}, "values": {"mean_charges_e": {"Fe": 0.14, "Si": -0.42}, "mean_basin_volumes_Å3": {"Fe": 10.9, "Si": 13.7}}, "ground_state": {"method": "r²SCAN", "program": "our DFT code", "energy_above_hull_meV_per_atom": 0, "magnetic_order": "ferromagnetic"}, "run_times": {"this_property": ["Our DFT code, r²SCAN single point with Bader charges (8 atoms, 11×11×11 k-mesh, spin-polarised): 48 s on 4 vCPUs (AMD EPYC)."]}}